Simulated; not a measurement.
{"formula": "Ba6Co25S27", "space_group": "P-1", "property": "magnetic ground state among collinear orders", "method": {"name": "r²SCAN", "program": "dft", "known_error": "On insulators without a U in our tests, it told rightly whether a magnet has a net moment or is an antiferromagnet in 124 of 135, missed measured ordered moments by 0.4 μB on average, and gave an order to 9 of 22 that really have none. Its competing phases and elements may have used any of our builds. Put on one zero, their energies agreed within 0.13 meV per atom in nine of ten, but about one magnetic run in fifty ended in another state."}, "notes": ["The moments are spins alone, and a site's is that within a sphere whose radius is about 0.4 of its atom's shortest bond.", "A label such as Co1 counts that element's sites, in the structure's order.", "r²SCAN's large moments can open a gap in a chalcogenide or pnictide of Fe, Co or Ni that is really a metal, as FeSe is, though a real gap may also be over twice as wide.", "r²SCAN puts the magnetic metals Cr, Fe and Co too low in energy beside many of their compounds, so this crystal's energy above the hull may be too high."], "caution": "Some of these results are doubtful; see the notes after them.", "values": {"magnetic_order": "ferrimagnetic", "kind_of_order_is_decided_in_this_method": true, "net_moment_μB_per_formula_unit": 1.0, "magnetisation_T": 0.011, "site_moments_μB": {"Co1": -1.61, "Co12": 1.72, "Co11": 1.83, "Co13": -1.63, "Co10": -1.77, "Co7": 1.95, "Co5": -1.89, "Co6": -1.63, "Co4": 2.02, "Co9": -1.58, "Co2": -1.74, "Co8": 1.87, "Co3": 1.88, "S3": 0.03, "S12": 0.04, "S11": 0.04, "S7": 0.04}, "list_of_orders": [{"order": "spins opposed in all of the Co–Co pairs at 2.68 Å, all at 2.87 Å, 2/3 at 3.27 Å and half at 4.11 Å", "energy_meV_per_magnetic_atom": -138}, {"order": "the ground state's order (spins opposed in half of the Co–Co pairs at 2.68 Å, all at 2.87 Å, 2/3 at 3.27 Å and half at 4.11 Å)", "energy_meV_per_magnetic_atom": -132}, {"order": "spins opposed in 1/3 of the Co–Co pairs at 2.68 Å, all at 2.87 Å, 2/3 at 3.27 Å and half at 4.11 Å", "energy_meV_per_magnetic_atom": -121}, {"order": "spins opposed in 2/3 of the Co–Co pairs at 2.68 Å, all at 2.87 Å, 2/3 at 3.27 Å and half at 4.11 Å", "energy_meV_per_magnetic_atom": -118}, {"order": "spins opposed in none of the Co–Co pairs at 2.68 Å, none at 2.87 Å, none at 3.27 Å and all at 4.11 Å", "energy_meV_per_magnetic_atom": 0}]}, "structure": {"cell": {"a": 10.113, "b": 10.195, "c": 10.224, "alpha": 90.34, "beta": 90.41, "gamma": 90.46}, "sites": [["Ba", "2i", 0.1942, 0.495, 0.4968], ["Ba", "2i", 0.499, 0.5015, 0.1958], ["Ba", "2i", 0.4987, 0.8049, 0.5038], ["Co", "1a", 0, 0, 0], ["Co", "2i", 0.1231, 0.1282, 0.3701], ["Co", "2i", 0.1264, 0.1308, 0.6373], ["Co", "2i", 0.1271, 0.3569, 0.1292], ["Co", "2i", 0.1268, 0.6324, 0.1305], ["Co", "2i", 0.1392, 0.3505, 0.8635], ["Co", "2i", 0.1386, 0.6481, 0.8703], ["Co", "2i", 0.1404, 0.871, 0.3546], ["Co", "2i", 0.1409, 0.8658, 0.6481], ["Co", "2i", 0.3554, 0.8595, 0.1265], ["Co", "2i", 0.357, 0.1374, 0.8699], ["Co", "2i", 0.3623, 0.875, 0.8695], ["Co", "2i", 0.3651, 0.1242, 0.1301], ["S", "1h", 0.5, 0.5, 0.5], ["S", "2i", 0.0007, 0.9988, 0.2374], ["S", "2i", 0.0047, 0.7652, 0.0021], ["S", "2i", 0.0062, 0.5002, 0.7542], ["S", "2i", 0.0073, 0.7544, 0.4983], ["S", "2i", 0.2361, 0.0003, 0.9978], ["S", "2i", 0.2426, 0.0009, 0.5018], ["S", "2i", 0.2444, 0.4984, 0.9999], ["S", "2i", 0.2709, 0.2681, 0.2709], ["S", "2i", 0.279, 0.7187, 0.2762], ["S", "2i", 0.2824, 0.2752, 0.7169], ["S", "2i", 0.2846, 0.72, 0.7243], ["S", "2i", 0.4995, 0.7591, 0.9955], ["S", "2i", 0.4991, 0.9944, 0.2441]], "relaxed_in": "r²SCAN", "starting_structure": "a measured one from the Crystallography Open Database"}, "ground_state": {"method": "r²SCAN", "program": "dft", "energy_above_hull_meV_per_atom": 63}, "notes_on_the_results": {"notes": ["By their coarse meshes of k-points, the list's energies can be several meV off.", "The crystal's relaxation began in space group Pm-3m with 58 atoms in the primitive cell, and didn't keep that symmetry.", "Spins are opposed in all of the Co2–Co8 pairs at 2.63 Å and in all of the Co10–Co12 pairs at 2.63 Å.", "This is the lowest state found from 97 collinear starts. The list's distances and energies, per Co, are from rougher runs with fewer k-points, on one structure from earlier in the search, far from the final one. With the two compared states relaxed and with the full k-points, this state lies 97 meV per Co below parallel spins. The order that is lowest in the list ends 2.6 meV per Co above this one. The list leaves out further states, from −110 up.", "In the relaxed state with parallel spins, an ion's moment is under half of its size here, so that difference isn't a coupling of the spins."]}}